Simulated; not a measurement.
{"formula": "ZrNbZn4", "space_group": "F-43m", "property": "magnetic moments under pressure", "method": {"name": "r²SCAN, from cells of slightly less and more volume with the shape and atoms relaxed, at 0 K", "program": "dft", "known_error": "In our tests of r²SCAN on three strongly magnetic metals, the net moment's fall with pressure was within 12% of the measured one in two of them, but three times too small in YFe₂, and in 29 crystals whose d ln m/d ln V was 1 or more, another meta-GGA found no magnetic order in half, and typically differed by a factor of two in the rest."}, "notes": ["The remaining notes are on the crystal's structure and ground state.", "r²SCAN can give a metal moments that are too large, or that the real one lacks, and can choose the wrong order."], "caution": "The crystal's structure or ground state is in some doubt; see the notes after the results.", "values": {"log_moment_slope_with_log_volume": 1.18, "hydrostatic_bulk_modulus_GPa": 131}, "structure": {"cell": {"a": 7.216}, "sites": [["Zr", "4a", 0, 0, 0], ["Nb", "4c", 0.25, 0.25, 0.25], ["Zn", "16e", 0.6245, 0.6245, 0.6245]], "relaxed_in": "r²SCAN", "starting_structure": "a calculated one from the Alexandria database"}, "ground_state": {"method": "r²SCAN", "program": "dft", "energy_above_hull_meV_per_atom": 23, "magnetic_order": "antiferromagnetic"}, "notes_on_the_results": {"notes": ["With 2% less and more volume (steps of 0.02 in ln V), and the shape and atoms relaxed, in the same magnetic order, the pressure changes by +2.74 and −2.50 GPa, which is a bulk modulus of 131 GPa.", "The integral of the spin density's size, which is 0.33 μB per atom, changes by −2.34% when squeezed and by +2.36% when stretched, so d ln m/d ln V is 1.18.", "The remaining notes are on the crystal's structure and ground state.", "In its magnetic order, a distortion strains the crystal by up to 0.9% and shifts atoms by up to 0.03 Å, which is averaged out in the structure that is given."]}, "run_times": {"this_property": ["r²SCAN relaxation in a fixed cell, 5 runs (12 atoms, 500 k-points, spin-polarised): from 12 s (1 step) to 26 s (4 steps) on 16 vCPUs (AMD EPYC), summing to 1.8 min."]}}